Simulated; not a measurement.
{"formula": "CuGa2", "space_group": "I4/mcm", "property": "plasma frequency and Fermi velocity", "method": {"name": "r²SCAN", "program": "The DFT code and BoltzTraP2 26.3.1", "known_error": "In our tests on 28 metals, its plasma frequencies missed the measured ones by 13% in the median and were mostly too high, most of all in the magnets Fe and FeSn, at 1.7 and 2.6 times the measured."}, "notes": ["BoltzTraP2 interpolated the bands from 1470 irreducible k-points. The sums over the Fermi surface are at 300 K, without spin–orbit coupling. The plasma frequency is Drude's, unscreened. All electrons are taken to have one mean free path λ, which isn't calculated. Correlations that make electrons heavier are left out."], "caution": "The crystal's structure or ground state is in some doubt; see the notes after the results.", "structure": {"cell": {"a": 6.041, "c": 4.906}, "sites": [["Cu", "4a", 0, 0, 0.25], ["Ga", "8h", 0.1558, 0.6558, 0]], "relaxed_in": "r²SCAN", "starting_structure": "a guess, made by putting other elements into another crystal's structure, and relaxing or resizing it with learned potentials"}, "values": {"plasma_frequency_eV": 9.39, "rms_fermi_velocity_1e5_m_per_s": 12.9, "resistivity_times_mean_free_path_1e-16_ohm_m2": 7.51, "lowest_plasma_frequency_eV": 9.32, "highest_plasma_frequency_eV": 9.52, "resistivity_times_mean_free_path_along_best_axis_1e-16_ohm_m2": 7.04, "resistivity_times_mean_free_path_along_worst_axis_1e-16_ohm_m2": 7.77}, "ground_state": {"method": "r²SCAN", "program": "dft", "energy_above_hull_meV_per_atom": 67, "magnetic_order": "none"}, "notes_on_the_results": {"notes": ["The plasma frequency is 9.32 eV in the ab plane and 9.52 along c, with a root mean square of 9.39. On their own k-mesh, these sums have 0.30 states per eV and atom at the Fermi level.", "The resistivity times λ is 7.77 × 10⁻¹⁶ Ω m² in the ab plane and 7.04 along c, with a harmonic mean of 7.51.", "The remaining notes are on the crystal's structure and ground state.", "The crystal lies 67 meV per atom above another structure of this formula, one built by analogy with a form of CuAl₂, in space group Fm-3m.", "Another structure of this formula, a measured one (COD 1524302) in space group P4/mmm, lies 46 meV per atom below the crystal."]}, "run_times": {"this_property": ["r²SCAN single point with band energies, 5 runs (6 atoms, 8×8×8 k-mesh): from 11 s (bands at 84 k-points) to 27 s (bands at 320 k-points) on 4 vCPUs (Intel Xeon), summing to 99 s.", "r²SCAN single point with band energies, 2 runs (6 atoms, 8×8×8 k-mesh): 5 s (bands at 511 k-points) and 11 s (bands at 1,470 k-points) on 16 vCPUs (AMD EPYC).", "BoltzTraP2, band interpolation and Boltzmann transport, 4 runs (6 atoms, 5 bands): from 10 s (84 irreducible k-points) to 28 s (1,470 irreducible k-points) on 4 vCPUs (AMD EPYC), summing to 62 s.", "Together these used 15 vCPU-minutes."]}}